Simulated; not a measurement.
{"material": "GaN with Li on 8.33% of the cation sites and P on 8.33% of the cation sites, stress-free", "series": ["GaN with 4 Li on cation sites and 4 X on cation sites, in a cell of 48 formula units, stress-free: the element X changes", "GaN with n Li on cation sites and n P on cation sites, in a cell of 48 formula units, stress-free: the number n changes"], "method": "Plane-wave PAW DFT in our DFT code, with static nuclei, in a neutral periodic cell of 48 formula units, Ga40Li4P4N48. Structures were searched with the learned potential PET-MAD, which also proposed the steps, and relaxed on r²SCAN+rVV10's forces at the k-point (¼, ¼, ¼). Values in r²SCAN, PBEsol and LDA are each relaxed again in that functional, on its own lattice, and HSE06's are single points on the r²SCAN+rVV10 structures. Energies, gaps and charges are taken on four k-points that include Γ, after a search for lower electronic states, which also tries spin in the main method, and in the others if the gap is narrow. A gap is between the last filled and the first empty level there, a defect's included. The smooth cutoff is centred at 570 eV, or 510 eV in HSE06. The cell's size and c/a are free, and it keeps its hexagonal shape. The cations are in one fixed quasi-random arrangement. Coordinations are Hoppe's effective ones, with their weighted bond lengths. The dopants' and vacancies' sites aren't searched again in the reversed state, so it can differ in energy. Uniform reversal is a climbing elastic band on which the columns of atoms along c are held in step. The atoms are otherwise free. A barrier is its top over the starting state. That top wasn't tested for a second unstable direction, so a lower way may lie beside it. The polarisation is half the charge that a reversal moves along c, by Berry phases. Those phases, and the images' and the reversed state's energies, are at (¼, ¼, ¼). The steepest slope is the field along c at which the band's own path would run downhill throughout. Nothing is relaxed in a field, so it only estimates the intrinsic coercive field. Real films switch by nuclei and moving walls, at lower fields. The free path holds no atoms, and its barrier depends on the cell's size. It was searched with PET-MAD, on which its way between the saddles rests. The other methods have only the saddle that is highest in the main one.", "known_errors": ["The checks against measurements give mean differences, for r²SCAN+rVV10 unless another method is named. Our marks were set beforehand. A value's is in brackets, and changes between compositions or stresses have to be within 50% of their size, with 80% going the right way.", "The polarisation, against the remanent one of AlScN, AlBN, AlYN, AlGdN, GaScN and ZnMgO films: 7% off on 15 values (mark 10%); the changes are 37% off; 6 of 6 go the right way. This met our marks.", "The steepest slope of a uniform reversal's energy against its polarisation, in stress-free cells, against alloy films' coercive fields: 4.0 times as large on 9 values (mark 50%). This missed our marks. In clamped AlScN it's 6 times. Films switch by nuclei and moving walls.", "That slope's relative changes, against those of coercive fields: the changes are 39% off; 12 of 14 go the right way. This met our marks.", "Barriers have no measured values. Other dopants weren't checked, nor the effects of vacancies.", "VASP's r²SCAN+rVV10 differs by 1% on 6 barriers (of 228 meV per formula unit on average).", "In undoped crystals, on 24 barriers (of 409 meV per formula unit on average), the differences from the RPA are 3% for r²SCAN+rVV10, 4% for r²SCAN, 8% for PBEsol, 4% for LDA and 2% for HSE06.", "The free path is searched twice, the second time harder, and the lower sound one is kept. ", "Our DFT code warns that the Berry phases' mesh is coarse, but 2×2×4 k-points changed 7 polarisations by 0.2% at most.", "Another quasi-random arrangement of the dopants changed 12 uniform barriers by 4% on average, and 19 meV per formula unit at most."], "starting_state": {"r²SCAN+rVV10": {"a_A": 3.158, "c_A": 5.152, "c_over_a": 1.631, "mean_u": 0.3784, "least_and_most_buckling_of_a_column_A": [0.47, 0.76], "volume_per_cation_site_A3": 22.25, "by_element": {"Ga": {"coordination": 3.7, "bond_A": 1.926, "bader_charge_e": 1.66}, "Li": {"coordination": 3.9, "bond_A": 2.007, "bader_charge_e": 0.87}, "P": {"coordination": 3.8, "bond_A": 1.688, "bader_charge_e": 3.42}, "N": {"coordination": 3.5, "bond_A": 1.882, "bader_charge_e": -1.74}}}, "gap_eV": {"r²SCAN+rVV10": 1.2, "HSE06": 2.07}}, "uniform_reversal": {"by the layered hexagonal structure": {"motion": "Each buckled layer flattens, and buckles the other way.", "barrier_meV_per_formula_unit": {"r²SCAN+rVV10": 360.5, "r²SCAN": 368.7, "PBEsol": 336.6, "LDA": 344.8, "HSE06": 365.5}, "polarisation_uC_per_cm2": {"r²SCAN+rVV10": 136.4, "r²SCAN": 135.6, "PBEsol": 136.0, "LDA": 138.8}, "steepest_slope_as_a_field_there_and_back_MV_per_cm": {"r²SCAN+rVV10": [35.5, 36.7], "r²SCAN": [36.3, 37.8], "PBEsol": [33.8, 34.8], "LDA": [34.7, 35.6]}, "reversed_state's_energy_meV_per_formula_unit": {"r²SCAN+rVV10": 8.9, "r²SCAN": 9.4, "PBEsol": 8.7, "LDA": 8.4}, "r²SCAN+rVV10": {"anions'_mean_travel_against_the_cations_A": 1.257, "effective_charge_of_an_anion_over_that_travel_e": -3.01, "images": {"charge_switched_uC_per_cm2": [0.0, 5.2, 14.1, 29.5, 55.0, 91.8, 134.9, 178.3, 216.0, 242.3, 258.2, 267.4, 272.8], "energy_meV_per_formula_unit": [0.0, 15.1, 59.1, 131.5, 229.6, 323.8, 361.0, 325.8, 238.6, 146.6, 73.3, 25.9, 8.9], "largest_force_left_eV_per_A": 0.04}}, "top": {"r²SCAN+rVV10": {"a_A": 3.287, "c_A": 4.605, "c_over_a": 1.401, "mean_u": 0.4987, "least_and_most_buckling_of_a_column_A": [-0.04, 0.04], "volume_per_cation_site_A3": 21.54, "by_element": {"Ga": {"coordination": 3.7, "bond_A": 1.947, "bader_charge_e": 1.7}, "Li": {"coordination": 3.7, "bond_A": 2.012, "bader_charge_e": 0.87}, "P": {"coordination": 3.8, "bond_A": 1.703, "bader_charge_e": 3.34}, "N": {"coordination": 3.5, "bond_A": 1.903, "bader_charge_e": -1.76}}}, "gap_eV": {"r²SCAN+rVV10": 1.46, "HSE06": 2.28}}}}, "lowest_free_path_found": {"search": "PET-MAD relaxed 10 paths, towards 1 reversed state. The one that was kept, by its r²SCAN+rVV10 top, began as the route by the layered hexagonal structure, taken by single columns. It has 16 high summits in PET-MAD, of which r²SCAN+rVV10 refined 1.", "barrier_meV_per_formula_unit": {"r²SCAN+rVV10": 77.6, "r²SCAN": 73.2, "PBEsol": 73.7, "LDA": 78.1, "HSE06": 69.5}, "r²SCAN+rVV10": {"barrier_eV_per_cell": 3.72, "barrier_over_the_lowest_uniform_one": 0.22, "columns_at_the_top": {"under a fifth of the way": 8, "on their way": 2, "over four fifths of the way": 14}}, "top": {"r²SCAN+rVV10": {"a_A": 3.169, "c_A": 5.207, "c_over_a": 1.643, "mean_u": 0.5287, "least_and_most_buckling_of_a_column_A": [-0.77, 0.78], "volume_per_cation_site_A3": 22.64, "by_element": {"Ga": {"coordination": 3.7, "bond_A": 1.927, "bader_charge_e": 1.67}, "Li": {"coordination": 3.8, "bond_A": 1.992, "bader_charge_e": 0.87}, "P": {"coordination": 3.9, "bond_A": 1.683, "bader_charge_e": 3.46}, "N": {"coordination": 3.5, "bond_A": 1.885, "bader_charge_e": -1.75}}}, "gap_eV": {"r²SCAN+rVV10": 1.22, "HSE06": 2.07}}}, "changes": {"from": "GaN, stress-free", "the barrier to uniform reversal by the layered hexagonal structure, in meV per formula unit": {"r²SCAN+rVV10": -129.7, "r²SCAN": -126.7, "PBEsol": -131.5, "LDA": -142.2, "HSE06": -124.2, "methods_agree_on_the_sign": "yes"}, "the barrier on the lowest free path found, in meV per formula unit": {"r²SCAN+rVV10": -48.6, "r²SCAN": -46.8, "PBEsol": -44.8, "LDA": -48.5, "HSE06": -46.9, "methods_agree_on_the_sign": "yes"}, "the polarisation that reverses by the layered hexagonal structure, in μC/cm²": {"r²SCAN+rVV10": 2.2, "r²SCAN": 2.1, "PBEsol": 2.3, "LDA": 2.2, "methods_agree_on_the_sign": "yes"}}, "r²SCAN+rVV10_structure_at_the_top_by_the_layered_hexagonal_structure": {"cell_A": [[9.861, 0.0, 0.0], [0.0, 11.386, 0.0], [0.0, 0.0, 9.21]], "fractional_positions": {"Ga": "0.0056 0.9961 0.9810; 0.1699 0.2457 0.9723; 0.0020 0.1686 0.2228; 0.1704 0.4189 0.2127; 0.9985 0.9936 0.4606; 0.1696 0.2534 0.4681; 0.9977 0.1636 0.7183; 0.1590 0.4092 0.7255; 0.0003 0.5012 0.9675; 0.1692 0.7538 0.9487; 0.0131 0.6623 0.2214; 0.1805 0.9133 0.2407; 0.0049 0.5038 0.4691; 0.1775 0.7412 0.4910; 0.9982 0.6709 0.7187; 0.1690 0.9195 0.7022; 0.3358 0.9992 0.9792; 0.4942 0.2547 0.9495; 0.3375 0.1691 0.2434; 0.4902 0.4224 0.2103; 0.4973 0.2591 0.4928; 0.3345 0.1581 0.6997; 0.3384 0.4979 0.9126; 0.5056 0.7514 0.9510; 0.5015 0.9294 0.2210; 0.4935 0.7421 0.4820; 0.5033 0.9194 0.7192; 0.8330 0.2549 0.9680; 0.6578 0.1776 0.2017; 0.6633 0.0013 0.4630; 0.8277 0.2465 0.4709; 0.6627 0.1628 0.7385; 0.8343 0.4169 0.7101; 0.6648 0.4978 0.9439; 0.8327 0.7486 0.9875; 0.8236 0.9260 0.2023; 0.6545 0.4997 0.4886; 0.8304 0.7539 0.4521; 0.6733 0.6720 0.7168; 0.8307 0.9198 0.7391", "Li": "0.3390 0.9957 0.4628; 0.5035 0.4132 0.7333; 0.3350 0.6745 0.7655; 0.6629 0.0021 0.9788", "P": "0.3402 0.6510 0.1831; 0.3337 0.5058 0.5163; 0.8323 0.4201 0.2306; 0.6608 0.6531 0.2214", "N": "0.0025 0.9955 0.2215; 0.1687 0.2566 0.2283; 0.9975 0.1684 0.4537; 0.1880 0.4337 0.4672; 0.9993 0.0006 0.7185; 0.1613 0.2462 0.7106; 0.9982 0.1681 0.9856; 0.1678 0.4182 0.9616; 0.9850 0.4869 0.2281; 0.2083 0.7328 0.2210; 0.0025 0.6695 0.4399; 0.1645 0.9053 0.4634; 0.9972 0.5030 0.7093; 0.1614 0.7502 0.7219; 0.0057 0.6664 0.9988; 0.1684 0.9134 0.9788; 0.3318 0.0085 0.2070; 0.4955 0.2611 0.2239; 0.3339 0.1722 0.4750; 0.4740 0.4354 0.4595; 0.3362 0.9937 0.7356; 0.4988 0.2474 0.7178; 0.3331 0.1685 0.9669; 0.4977 0.4236 0.9767; 0.3254 0.5140 0.2219; 0.4966 0.6957 0.2198; 0.3350 0.6425 0.4651; 0.5050 0.8999 0.4371; 0.3228 0.4959 0.7040; 0.5098 0.7508 0.7219; 0.3359 0.6600 0.9791; 0.4984 0.9065 0.0011; 0.6691 0.0158 0.2353; 0.8284 0.2762 0.2189; 0.6614 0.1744 0.4671; 0.8298 0.4199 0.4434; 0.6673 0.9996 0.7020; 0.8343 0.2538 0.7204; 0.6658 0.1784 0.9696; 0.8332 0.4242 0.9956; 0.6824 0.5007 0.2254; 0.8032 0.7382 0.2178; 0.6644 0.6608 0.4320; 0.8317 0.9152 0.4625; 0.6746 0.5061 0.7139; 0.8355 0.7505 0.7207; 0.6652 0.6591 0.0041; 0.8381 0.9125 0.9758"}}, "run_times": ["one route's r²SCAN+rVV10 relaxations and elastic bands in our DFT code, with starts and steps from PET-MAD (96 atoms): 655 s on 8 vCPUs (AMD EPYC 9755).", "a search for paths with PET-MAD, and its r²SCAN+rVV10 saddles in our DFT code, 2 runs (96 atoms): 2,085 to 5,649 s each on 16 vCPUs (Intel Xeon 6975P-C).", "r²SCAN+rVV10 single points in our DFT code, with a search for lower electronic states and Bader charges (96 atoms): 577 s on 8 vCPUs (AMD EPYC 9755).", "the phases, bands and saddle relaxed again in r²SCAN, in our DFT code, with steps from PET-MAD (96 atoms): 882 s on 8 vCPUs (AMD EPYC 9755).", "r²SCAN single points in our DFT code, with a search for lower electronic states (96 atoms): 173 s on 8 vCPUs (AMD EPYC 9755).", "the phases, bands and saddle relaxed again in PBEsol, in our DFT code, with steps from PET-MAD (96 atoms): 434 s on 8 vCPUs (AMD EPYC 9755).", "PBEsol single points in our DFT code, with a search for lower electronic states (96 atoms): 110 s on 8 vCPUs (AMD EPYC 9755).", "the phases, bands and saddle relaxed again in LDA, in our DFT code, with steps from PET-MAD (96 atoms): 558 s on 8 vCPUs (AMD EPYC 9755).", "LDA single points in our DFT code, with a search for lower electronic states (96 atoms): 133 s on 8 vCPUs (AMD EPYC 9755).", "HSE06 single points in our DFT code, with a search for lower electronic states (96 atoms): 88 s on one H100.", "r²SCAN+rVV10 single points in our DFT code, with a search for lower electronic states and Berry phases (96 atoms): 204 s on 8 vCPUs (AMD EPYC 9755).", "r²SCAN single points in our DFT code, with a search for lower electronic states and Berry phases (96 atoms): 207 s on 8 vCPUs (AMD EPYC 9755).", "PBEsol single points in our DFT code, with a search for lower electronic states and Berry phases (96 atoms): 172 s on 8 vCPUs (AMD EPYC 9755).", "LDA single points in our DFT code, with a search for lower electronic states and Berry phases (96 atoms): 125 s on 8 vCPUs (AMD EPYC 9755)."]}